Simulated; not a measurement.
{"formula": "SrCaZnSbAs", "space_group": "Cmc2_1", "property": "Raman spectrum", "method": {"name": "harmonic modes at Γ, from force constants by displacements in r²SCAN+rVV10, and Born charges and Raman tensors by perturbation theory in r²SCAN, with Placzek's formula for a powder's areas at 532 nm and 300 K, off resonance", "program": "The DFT code, with our own scripts for the modes, their symmetries and their areas", "known_error": "In our tests on 40 insulators, half of 110 measured Raman lines were met within 1.4%, and nine in ten within 7%; the line of largest area was the one that is measured strongest in 8 of 10 crystals (whose spectra we took from memory), and no efficiency was set against a measured one."}, "notes": ["Strongest means of largest area. Widths aren't calculated, and a narrow line may stand taller.", "Only a few kinds of bond are examined in naming a mode's motion, so it may also stretch others.", "Polar modes are given at their transverse frequencies, with only the Raman area that is scattered within about 15 cm⁻¹ of those. Their longitudinal and oblique waves scatter at other frequencies, and are left out of the lines, the total and the shares.", "Stability away from Γ wasn't calculated.", "The values leave out spin–orbit coupling.", "The remaining notes are on the crystal's structure and ground state.", "Without spin–orbit coupling, a narrow gap in r²SCAN+rVV10 of a compound of Sb, Te, Hg or Tl can be too wide as well as too narrow.", "With spin–orbit coupling a gap in r²SCAN+rVV10 is usually too narrow, so it needn't be nearer the real one than the gap without."], "caution": "Some of these results are doubtful; see the notes after them.", "structure": {"cell": {"a": 4.406, "b": 17.424, "c": 6.981}, "sites": [["Sr", "4a", 0, 0.1928, 0], ["Ca", "4a", 0, 0.0167, 0.2731], ["Zn", "4a", 0, 0.4113, 0.1219], ["Sb", "4a", 0, 0.165, 0.516], ["As", "4a", 0, 0.4427, 0.4902]], "relaxed_in": "r²SCAN+rVV10", "starting_structure": "a calculated one from the Open Quantum Materials Database"}, "values": {"lines_allowed_by_symmetry": 27, "strongest_line_cm-1": 67, "strongest_line_percent_of_area": 19, "strongest_line_efficiency_1e-9_per_cm_per_sr": 790, "total_efficiency_1e-9_per_cm_per_sr": 4100, "lines": [{"frequency_cm-1": 67, "symmetry": "A2", "area_percent_of_strongest": 100, "kinetic_energy_and_motion": "Sb 44%, Sr 40%"}, {"frequency_cm-1": 69, "symmetry": "A1", "area_percent_of_strongest": 17, "kinetic_energy_and_motion": "Zn 61%, Sr 19%"}, {"frequency_cm-1": 70, "symmetry": "B2", "area_percent_of_strongest": 1, "kinetic_energy_and_motion": "Sb 56%, Sr 29%"}, {"frequency_cm-1": 85, "symmetry": "A1", "area_percent_of_strongest": 23, "kinetic_energy_and_motion": "Sr 50%, Sb 20%, Zn 17%"}, {"frequency_cm-1": 91, "symmetry": "A1", "area_percent_of_strongest": 20, "kinetic_energy_and_motion": "Sb 42%, Sr 27%"}, {"frequency_cm-1": 92, "symmetry": "B1", "area_percent_of_strongest": 6, "kinetic_energy_and_motion": "Sr 72%"}, {"frequency_cm-1": 94, "symmetry": "A2", "area_percent_of_strongest": 25, "kinetic_energy_and_motion": "Sr 51%, Sb 21%, Zn 18%"}, {"frequency_cm-1": 95, "symmetry": "B2", "area_percent_of_strongest": "<1", "kinetic_energy_and_motion": "Zn 76%"}, {"frequency_cm-1": 108, "symmetry": "A1", "area_percent_of_strongest": 14, "kinetic_energy_and_motion": "As 32%, Ca 23%, Sr 15%"}, {"frequency_cm-1": 109, "symmetry": "B1", "area_percent_of_strongest": 19, "kinetic_energy_and_motion": "Sb 40%, As 38%"}, {"frequency_cm-1": 111, "symmetry": "B2", "area_percent_of_strongest": 19, "kinetic_energy_and_motion": "Sr 59%, Sb 28%"}, {"frequency_cm-1": 128, "symmetry": "A1", "area_percent_of_strongest": 59, "kinetic_energy_and_motion": "Sr 43%, Sb 36%"}, {"frequency_cm-1": 130, "symmetry": "B2", "area_percent_of_strongest": 11, "kinetic_energy_and_motion": "Sr 68%, Sb 18%"}, {"frequency_cm-1": 141, "symmetry": "B2", "area_percent_of_strongest": 22, "kinetic_energy_and_motion": "As 59%, Sb 36%"}, {"frequency_cm-1": 144, "symmetry": "A2", "area_percent_of_strongest": 7, "kinetic_energy_and_motion": "As 80%"}, {"frequency_cm-1": 146, "symmetry": "A1", "area_percent_of_strongest": 21, "kinetic_energy_and_motion": "As 34%, Zn 29%, Sb 19%"}, {"frequency_cm-1": 155, "symmetry": "A1", "area_percent_of_strongest": 56, "kinetic_energy_and_motion": "As 49%, Zn 17%, Sr 16%"}, {"frequency_cm-1": 162, "symmetry": "B2", "area_percent_of_strongest": 3, "kinetic_energy_and_motion": "Zn 52%, As 25%, Sb 20%"}, {"frequency_cm-1": 165, "symmetry": "A2", "area_percent_of_strongest": 3, "kinetic_energy_and_motion": "Ca 53%, Zn 18%, Sb 17%"}, {"frequency_cm-1": 175, "symmetry": "B2", "area_percent_of_strongest": 7, "kinetic_energy_and_motion": "As 71%, Zn 25%; stretches Zn–As"}, {"frequency_cm-1": 179, "symmetry": "B1", "area_percent_of_strongest": 14, "kinetic_energy_and_motion": "Zn 52%, Sb 25%, As 15%; stretches Zn–Sb"}, {"frequency_cm-1": 187, "symmetry": "A1", "area_percent_of_strongest": 58, "kinetic_energy_and_motion": "Ca 62%, As 24%"}, {"frequency_cm-1": 195, "symmetry": "A2", "area_percent_of_strongest": 3, "kinetic_energy_and_motion": "Zn 50%, Ca 34%; stretches Zn–Sb"}, {"frequency_cm-1": 205, "symmetry": "A1", "area_percent_of_strongest": 7, "kinetic_energy_and_motion": "Ca 58%, Zn 23%"}, {"frequency_cm-1": 211, "symmetry": "B2", "area_percent_of_strongest": 4, "kinetic_energy_and_motion": "Ca 84%"}, {"frequency_cm-1": 212, "symmetry": "B1", "area_percent_of_strongest": 6, "kinetic_energy_and_motion": "Ca 61%, As 20%, Zn 16%"}, {"frequency_cm-1": 255, "symmetry": "B2", "area_percent_of_strongest": "<1", "kinetic_energy_and_motion": "Ca 93%"}], "optical_modes_by_where_symmetry_allows_them": {"Raman": "5A2", "Raman and infrared": "9A1 + 4B1 + 9B2"}, "mean_electronic_permittivity": 9.7}, "ground_state": {"method": "r²SCAN+rVV10", "program": "dft", "energy_above_hull_meV_per_atom": 0, "magnetic_order": "none"}, "notes_on_the_results": {"notes": ["In the vibration at 67 cm⁻¹, with the largest move of an atom taken as 0.1 Å, the first-order changes of length include −0.02 to +0.02 Å for Zn–Sb (2.68 Å long), −0.03 to +0.03 Å for Ca–As (2.97 to 3.04 Å long, and changing most at 2.97) and −0.06 to +0.06 Å for Sr–As (3.23 Å long).", "With a least direct gap of only 1.04 eV in r²SCAN+rVV10, the Raman strengths are rough, and in our test a gap of 1.2 eV gave ZnO the wrong strongest line. They grow fast as a gap narrows, so any error in the gap shows in them, and a laser of 2.33 eV that is near the real gap, or above it, gives other strengths, by resonance."]}, "run_times": {"this_property": ["r²SCAN+rVV10 finite-difference Γ-point phonons with their ground state (10 atoms, 120 k-points): 2.1 min on 16 vCPUs (AMD EPYC).", "r²SCAN DFPT permittivity and Born charges with their ground state (10 atoms, 120 k-points, 420-point k-mesh for the density and further k-points of its own for the field's response): 81 s on 16 vCPUs (AMD EPYC).", "r²SCAN DFPT Raman tensors and χ⁽²⁾ with their ground state (10 atoms, 100 k-points, 1,152-point k-mesh for the density and further k-points of its own for the field's response): 13 min on 16 vCPUs (AMD EPYC).", "Together these used 4.5 vCPU-hours."]}}